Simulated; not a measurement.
{"formula": "BiI3", "space_group": "R-3", "property": "the band gap in LAK, TASK, mTASK or HLE17, semilocal stand-ins for a hybrid", "method": {"name": "a meta-GGA made for gaps, starting from the crystal as relaxed in r²SCAN+rVV10", "program": "VASP 6.6.1", "settings": {"functional": "TASK"}, "run_in": "TASK", "in_general": "Each meta-GGA is self-consistent on the ground state's structure and magnetic order, without spin–orbit coupling. In our tests against measured gaps, mean errors for s–p semiconductors and wide-gap insulators were: TASK +0.1 and −0.5 eV, mTASK +0.4 and +0.5, LAK −0.2 and −2.4, HLE17 −0.3 and −1.7, and r²SCAN −0.6 and −2.5. All were low for oxides with empty d shells, and TASK averaged −0.7 in oxides and fluorides. VASP gives the levels, and our own scripts find the band edges. Any check in GPAW calls Libxc through a wrapper of our own for LAK and HLE17, and makes some of its PAW files afresh.", "caveats": ["With Tl, Pb or Bi, TASK's gaps lay 0.9 eV over the measured ones on average in our 15 tests, partly for want of spin–orbit coupling."]}, "notes": ["With Tl, Pb or Bi, TASK's gaps lay 0.9 eV over the measured ones on average in our 15 tests, partly for want of spin–orbit coupling."], "values": {"band_gap_in_TASK_in_eV": 3.36, "excess_of_the_least_direct_gap_over_the_band_gap_in_TASK_in_eV": 0.03}, "structure": {"cell": {"a": 7.55, "c": 20.871}, "sites": [["Bi", "6c", 0, 0, 0.1666], ["I", "18f", 0.0033, 0.3353, 0.9198]], "relaxed_in": "r²SCAN+rVV10", "starting_structure": "a measured one from the Crystallography Open Database"}, "notes_on_the_results": {"notes": ["Band gap in TASK, by VASP, on the structure that r²SCAN+rVV10 gave: 3.36 eV, indirect, from a point near k = (0.09, 0.08, 0.88) to a point near k = (0.03, 0.34, 0.71). At their nearest, the two edges' k-points lie 0.24 Å⁻¹ apart. The least direct gap is 3.38 eV, at a point near k = (0.06, 0.19, 0.69). Here k is in the reciprocal axes of the conventional cell.", "Band gap in r²SCAN+rVV10 itself, by our DFT code in the ground state: 2.72 eV, indirect, from a point near k = (0.09, 0.11, 0.76) to a point near k = (0, 0, 1)."]}, "run_times": {"this_calculation": ["VASP, TASK ground state and band-edge search (8 atoms, 3×3×3 k-mesh): 4.3 min on 16 vCPUs (AMD EPYC)."]}}